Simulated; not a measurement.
{"formula": "ZrNiPt2", "space_group": "I4/mmm", "property": "electric field gradients and quadrupole couplings", "method": {"name": "r²SCAN", "program": "our DFT code", "known_error": "These runs use's own PAW data, which differ from the ground state's."}, "notes": ["The gradients are for atoms at rest. Vzz is the tensor's principal value of largest size. A coupling is the size of eQVzz/h, for the isotope's tabulated quadrupole moment Q (Stone, IAEA, INDC(NDS)-0833, 2021).", "Spin–orbit coupling is left out, which can move the gradients at and beside Pt. In our tests it moved some heavy elements' by next to nothing, and Bi's in Bi₂Se₃ by over half.", "We haven't compared a gradient at Pt with measurement, so the known error doesn't cover it."], "caution": "Some of these results are doubtful; see the notes after them.", "structure": {"cell": {"a": 3.929, "c": 7.951}, "sites": [["Zr", "2a", 0, 0, 0], ["Ni", "2b", 0, 0, 0.5], ["Pt", "4d", 0, 0.5, 0.25]], "relaxed_in": "r²SCAN", "starting_structure": "a calculated one from the Alexandria database"}, "values": {"sites": {"Zr": {"Vzz_1e21_V_per_m2": -5.6, "asymmetry": 0.0, "isotope": "91Zr", "quadrupole_coupling_size_MHz": 23.8, "highest_NQR_line_MHz": 7.15}, "Ni": {"Vzz_1e21_V_per_m2": -6.25, "asymmetry": 0.0, "isotope": "61Ni", "quadrupole_coupling_size_MHz": 24.5, "highest_NQR_line_MHz": 12.2}, "Pt": {"Vzz_1e21_V_per_m2": 13.1, "asymmetry": 0.0, "Vzz_axis": "along c"}}}, "ground_state": {"method": "r²SCAN", "program": "our DFT code", "energy_above_hull_meV_per_atom": 63, "magnetic_order": "none"}, "notes_on_the_results": {"notes": ["By Löwdin's projections in our DFT code, Pt's d orbitals hold 8.95 electrons, and dxy + dx²−y² − (dxz + dyz)/2 − dz² is −0.02, with z along the axis of Vzz. These counts move charge from anions to cations, so they compare only between sites with like neighbours, and to about 0.03 electron. A positive imbalance makes Vzz more positive, but uneven p orbitals, which aren't counted, often outweigh it.", "The gradient at Pt is what is left of large parts that cancel.", "The gradient at Ni is less sure than the known error says. In our repeats of gradients over 0.3 × 10²¹ V/m² that passed our other checks, our DFT code's and VASP's sizes differed by over a quarter at 17 of 48 sites of Ni, against 4% of the sites of most other elements.", "At Zr and Ni, a coarser mesh of k-points may change the gradient by up to a quarter, or by 0.04 × 10²¹ V/m² where it is small.", "The remaining notes are on the crystal's structure and ground state.", "The crystal lies 63 meV per atom above another structure of this formula, one from our own calculations in space group Cmcm."]}, "run_times": {"this_property": ["Our DFT code, r²SCAN single point with electric field gradients (4 atoms, 16,000 k-points): 44 s on 4 vCPUs (Intel Xeon).", "Our DFT code, r²SCAN single point with electric field gradients on a coarser k-mesh as a check (4 atoms, 6,615 k-points): 28 s on 4 vCPUs (Intel Xeon).", "Our DFT code, r²SCAN single point (4 atoms, 3,456 k-points): 30 s on 4 vCPUs (Intel Xeon).", "Together these used 6.8 vCPU-minutes."]}}